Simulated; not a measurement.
{"formula": "Sr2Rh3CuSb4", "space_group": "P-4m2", "property": "electric field gradients and quadrupole couplings", "method": {"name": "r²SCAN", "program": "dft", "known_error": "In our tests on 74 crystals, 83 quadrupole couplings of various elements lay typically 10% from the measured ones, and within 25% four times in five, though small ones can be far off."}, "notes": ["The gradients are for atoms at rest. Vzz is the tensor's principal value of largest size. A coupling is the size of eQVzz/h, for the isotope's tabulated quadrupole moment Q (Stone, IAEA, INDC(NDS)-0833, 2021). A site's number counts its element's sites in the structure's order.", "Spin–orbit coupling is left out, which can move the gradients at and beside Sb. In our tests it moved some heavy elements' by next to nothing, and Bi's in Bi₂Se₃ by over half."], "caution": "Some of these results are doubtful; see the notes after them.", "structure": {"cell": {"a": 4.619, "c": 10.424}, "sites": [["Sr", "2g", 0, 0.5, 0.2453], ["Rh", "1a", 0, 0, 0], ["Rh", "2g", 0, 0.5, 0.6199], ["Cu", "1b", 0.5, 0.5, 0], ["Sb", "1c", 0.5, 0.5, 0.5], ["Sb", "1d", 0, 0, 0.5], ["Sb", "2g", 0, 0.5, 0.8732]], "relaxed_in": "r²SCAN", "starting_structure": "a calculated one from the Alexandria database"}, "values": {"sites": {"Sr": {"Vzz_1e21_V_per_m2": -1.39, "asymmetry": 0.83, "isotope": "87Sr", "quadrupole_coupling_size_MHz": 10.3, "highest_NQR_line_MHz": 1.61}, "Rh1": {"Vzz_1e21_V_per_m2": 0.91, "asymmetry": 0.0}, "Rh2": {"Vzz_1e21_V_per_m2": -4.1, "asymmetry": 0.0}, "Cu": {"Vzz_1e21_V_per_m2": 0.38, "asymmetry": 0.0, "Vzz_axis": "along c", "isotope": "63Cu", "quadrupole_coupling_size_MHz": 2.0, "highest_NQR_line_MHz": 1.0}, "Sb1": {"Vzz_1e21_V_per_m2": -17.4, "asymmetry": 0.0, "isotope": "121Sb", "quadrupole_coupling_size_MHz": 228, "highest_NQR_line_MHz": 68.5}, "Sb2": {"Vzz_1e21_V_per_m2": -17.0, "asymmetry": 0.0, "isotope": "121Sb", "quadrupole_coupling_size_MHz": 223, "highest_NQR_line_MHz": 66.9}, "Sb3": {"Vzz_1e21_V_per_m2": -2.36, "asymmetry": 0.47, "isotope": "121Sb", "quadrupole_coupling_size_MHz": 31.0, "highest_NQR_line_MHz": 8.94}}}, "ground_state": {"method": "r²SCAN", "program": "dft", "energy_above_hull_meV_per_atom": 47, "magnetic_order": "none"}, "notes_on_the_results": {"notes": ["At Cu, a coarser mesh of k-points changes the gradient by 12%.", "By Löwdin's projections, Cu's d orbitals hold 9.76 electrons, and dxy + dx²−y² − (dxz + dyz)/2 − dz² is −0.01, with z along the axis of Vzz. These counts move charge from anions to cations, so they compare only between sites with like neighbours, and to about 0.03 electron. A positive imbalance makes Vzz more positive, but uneven p orbitals, which aren't counted, often outweigh it.", "At Sr, Rh1, Rh2, Sb1, Sb2 and Sb3, a coarser mesh of k-points may change the gradient by up to a quarter, or by 0.04 × 10²¹ V/m² where it is small.", "Where the asymmetry is near 1, Vzz's sign and axis say little."]}, "run_times": {"this_property": ["r²SCAN single point with electric field gradients (10 atoms, 1,800 k-points): 40 s on 16 vCPUs (AMD EPYC).", "r²SCAN single point with electric field gradients (10 atoms, 800 k-points): 65 s on 4 vCPUs (AMD EPYC).", "r²SCAN single point (10 atoms, 384 k-points): 48 s on 4 vCPUs (AMD EPYC).", "Together these used 18 vCPU-minutes."]}}